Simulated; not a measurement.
{"property": "capture of carriers at a defect's level", "host": "bixbyite In₂O₃", "formula": "In2O3", "space_group": "Ia-3", "defect": "Ga on a site of In next to Mg on a site of In", "symbol": "Ga_In–Mg_In", "level": "(+1/0)", "lies_on": "site 1 of In's 2 kinds (6 O at a mean 2.18 Å in the crystal) and site 2 of In's 2 kinds (6 O at a mean 2.19 Å in the crystal)", "series": ["Capture at the levels of Ga_In–Mg_In in bixbyite In₂O₃", "Capture at the (+1/0) level of Ga_In in bixbyite In₂O₃, alone and with a neighbouring defect", "Capture at the (+1/0) level of Mg_In in bixbyite In₂O₃, alone and with a neighbouring defect"], "method": "Every value is calculated by DFT, and not measured, in our plane-wave PAW DFT code. Each is under its method's name: the screened hybrid HSE06; DD-r²SCAN, which is r²SCAN with a share of 1/ε∞ = 0.232 of unscreened exact exchange; the middle-range hybrid HISS; or plain r²SCAN, whose gap is too narrow. The cell has 160 sites, on r²SCAN's lattice, with one mean-value k-point and smooth cutoffs centred on 510 eV (HSE06 and HISS) and 540 eV (DD-r²SCAN and r²SCAN). Each charge's start came from a search of many sites, shapes and spins in r²SCAN and HSE06, on an earlier build. HSE06 relaxed those starts. To find two states that a downhill path joins, one charge's structure is then given the other charge and relaxed. Each method relaxed both states at those spins, and followed each along the line through the minima, with closed shells kept unpolarised. Lower electronic states were searched for at both minima's structures, and not at the other points. The points take a looser SCF tolerance than the default, which moved a test's energy by under 0.2 meV. Where the carrier leaves its orbital on the defect, the difference of the two curves is extended as a straight line. Levels have Kumagai and Oba's correction (Phys. Rev. B 89, 195205), and count from that method's own band edges. The ions beyond the cell are added, as a second vibration that a point charge displaces, to the relaxation energies, Huang–Rhys factors, light, barriers and cross-sections. Cross-sections follow Alkauskas, Yan and Van de Walle (Phys. Rev. B 90, 075202), on each method's anharmonic curves. All take HSE06's electron–phonon coupling with the bands within 26 meV of the edge, uncorrected for the cell's charge, and a point charge's Sommerfeld factor at HSE06's harmonic mean mass. That analysis is by our own code. There is no spin–orbit coupling, dispersion term, vibrational entropy or narrowing of the gap by vibrations.", "lab_check": {"result": "This kind missed most of the marks that were set before it was compared with measurements. Only its levels passed. The figures are HSE06's, mostly for Si, Ge and GaN, and no gate oxide or silicon nitride was checked.", "levels": "Passed in HSE06 and DD-r²SCAN, and missed in the other two. 55 of 57 were found, and missed by 0.13 eV on average (10% of the gap), and by up to 0.67. DD-r²SCAN's missed by 0.13, HISS's by 0.18 and r²SCAN's by 0.28. Differences within a host missed by 0.14 eV, which is 90% of their mean size, though those over 0.2 eV had the right sign in 93% of pairs. The only three in oxides (Ga₂O₃ and ZnO) were all about 0.4 eV too shallow (34 to 71% of their depth). HSE06's gaps of GaN and AlN are 8% too narrow, and the other hybrids' 5 to 16% too wide. Oxides' gaps may be further off.", "relaxation_energies": "Missed. 20 were too large by 0.17 eV on average (53% of the measured mean), as an offset and not a factor, and the other hybrids' were larger still. In GaN about 0.07 eV of that comes from how the measured ones are defined. Changes within a host were good to 28%, and those over 0.1 eV had the right sign in 96% of pairs. Ten phonon energies were 37% too low, largely as they leave out the ions beyond the cell.", "light": "Missed. All 16 energies were too low, by 0.45 eV on average (17%; DD-r²SCAN's missed by 12% and HISS's by 11%) and by up to 1.3 in ZnO, though changes over 0.2 eV within a host all had the right sign. Ten widths in GaN were within 11% on average, but their order was unreliable.", "cross_sections": "Missed badly. 30 of 44 got a value. The 16 that release under three times their relaxation energy were off by a median factor of 10, and by up to 10⁵. The other 14 were off by a median factor of about 6,000, and by up to 10¹⁰ or more, nearly all too low, as were all 7 at attractive centres.", "barriers": "Missed. The cross-sections' own had a value for only 11, which missed by 0.02 eV on average, or as much as their size. Of the 16 classical barriers on the curves, 8 were under 0.1 eV, and the rest were 0.12 to 2.3 eV. So a high barrier or a small cross-section here doesn't show that the real capture is slow."}, "known_error": "A random sample, of 69 levels of 25 defects, was repeated in HSE06 in a cell about twice as large, at one k-point. In gaps over 2 eV the levels moved by 0.3% of the gap on average, the relaxation energies by 1.5% of their mean and the barriers by 5% of theirs. In narrower gaps those were 1.3%, 7% and 27%, the last mostly in a few cases. Cross-sections typically moved under twofold, but at worst by over 10⁵ (in Ge). By the later, fuller set of those repeats, about one in nine distances between the minima, and one in seven Huang–Rhys factors, moved by 10% or more. Searching 26 crossings in all coordinates changed their barriers by about 20% of their mean, and lowered 5 by over 0.1 eV. In a small cell, VASP's HSE06 repeated 172 sums of the two relaxation energies to 0.3% of their mean in the wider gaps, and to 0.5% in the narrower. In one more it ended in another electronic state, and was 55% higher. A barrier that rests on an extended curve is rough. Searching 61 defects again, with three times the random moves, found a lower state at 7 of their 183 stable charges (4%).", "definitions": "Q is the mass-weighted distance along the straight line from the higher charge's minimum (x = 0) to the lower's (x = 1). A charge's relaxation energy is its energy at the other's structure above its own minimum. Its phonon energy is from the cell's curvature along Q about that minimum, and its Huang–Rhys factor counts the phonons in its relaxation. A barrier on the curves is the least classical energy at which the two states meet, with the carrier at its band's edge. Tunnelling or a crossing off the line can make a real activation energy far lower, and a repulsive centre's field adds to it. Marcus's is (released − λ)²/4λ, for the mean relaxation energy λ, where the two are within twofold. A capture is inverted if it releases more than the final charge's relaxation energy. Light's energies are vertical ones, between the level and that band's edge. They're given where they lie in the gap and both charges keep the carrier on the defect, and don't show that it glows. A width is at half height, for a Gaussian. It takes one vibration along the line for all those in the cell, and so is narrower than they would give wherever soft and stiff ones both take part. A cross-section is for direct capture by many phonons alone, into one final structure, and is the coefficient over √(3kT/m), with the density-of-states mass. It leaves out capture through excited or hydrogen-like states, other vibrations, Auger capture and light, so a real one can be far larger. The carrier is taken to be in its band, though many oxides trap holes by themselves. A host's atom between the sites, with an empty site beside it, has sometimes just swung aside by about 1 Å, with its bonds whole. A small v is a vacancy.", "notes_with_values_in_HSE06_unless_they_name_another_method": ["In this host HSE06 traps a hole with no defect, about 0.12 eV from its band's edge. So a defect binds one only by as much as its level is deeper than that.", "Some of these results are doubtful; see the notes after them."], "band_gap_eV": {"HSE06": 2.6, "DD-r²SCAN": 3.52, "HISS": 3.55, "r²SCAN": 1.67}, "level_above_valence_band_eV": {"HSE06": 0.39, "DD-r²SCAN": 0.95, "HISS": 0.93, "r²SCAN": -0.19}, "distance_between_the_minima_u½Å": {"HSE06": 3.61, "DD-r²SCAN": 3.68, "HISS": 3.73, "r²SCAN": 3.32}, "longest_move_of_an_atom_Å": {"HSE06": 0.45, "DD-r²SCAN": 0.4, "HISS": 0.39, "r²SCAN": 0.43}, "part_of_each_relaxation_energy_from_ions_beyond_the_cell_eV": 0.22, "states": [{"charge": 1, "net_spin_μB": 2, "structure_in_HSE06": "One Mg lies on a 6-fold site of In, with 6 O at 2.09 to 2.39 Å. One Ga lies on a 6-fold site of In, with 4 O at 1.87 to 1.94 Å. Those two atoms are 3.61 Å apart.", "relaxation_is_a_rough_one_from_an_extended_curve_in": "HSE06, DD-r²SCAN and r²SCAN", "relaxation_energy_eV": {"HSE06": 1.16, "DD-r²SCAN": 1.37, "HISS": 1.13, "r²SCAN": 0.65}, "phonon_energy_meV": {"HSE06": 27, "DD-r²SCAN": 29, "HISS": 30, "r²SCAN": 20}, "Huang_Rhys_factor": {"HSE06": 38.0, "DD-r²SCAN": 43.0, "HISS": 34.0, "r²SCAN": 25.0}}, {"charge": 0, "net_spin_μB": 1, "structure_in_HSE06": "One Mg lies on a 6-fold site of In, with 6 O at 2.09 to 2.24 Å. One Ga lies on a 6-fold site of In, with 5 O at 1.90 to 2.10 Å. Those two atoms are 3.55 Å apart.", "relaxation_energy_eV": {"HSE06": 1.39, "DD-r²SCAN": 1.41, "HISS": 1.47, "r²SCAN": 1.01}, "phonon_energy_meV": {"HSE06": 33, "DD-r²SCAN": 32, "HISS": 31, "r²SCAN": 32}, "Huang_Rhys_factor": {"HSE06": 39.0, "DD-r²SCAN": 40.0, "HISS": 43.0, "r²SCAN": 27.0}}], "electron_capture": {"reaction": "Ga_In–Mg_In(+1) + e⁻ → Ga_In–Mg_In(0)", "centre": "attractive", "energy_released_eV": {"HSE06": 2.22, "DD-r²SCAN": 2.57, "HISS": 2.62, "r²SCAN": 1.86}, "barrier_rests_on_an_extended_curve_in": "HSE06, DD-r²SCAN and r²SCAN", "Marcus's_barrier_eV": {"HSE06": 0.17, "DD-r²SCAN": 0.25, "HISS": 0.33, "r²SCAN": 0.32}, "emitted_light_eV": {"HSE06": 0.82, "DD-r²SCAN": 1.16, "HISS": 1.14, "r²SCAN": 0.85}, "its_width_at_0_K_eV": {"HSE06": 0.5, "DD-r²SCAN": 0.48, "HISS": 0.49, "r²SCAN": 0.37}, "doubts_on_the_cross_section": "An attractive centre often captures much faster through its hydrogen-like states.", "direct_multiphonon_cross_section_at_300_K_cm²": {"HSE06": 1.3e-17, "DD-r²SCAN": 1.9e-19, "HISS": 3e-19, "r²SCAN": 5.2e-19}, "its_range_among_the_hybrids_in_decades": 1.8, "in_HSE06": {"coupling_eV_per_u½Å": 0.011, "coupling_taken_at": "Ga_In–Mg_In(+1)", "Sommerfeld_factor_at_300_K": 7.3, "coefficient_at_300_K_cm³_per_s": 3.2e-10, "cross_section_cm²": {"150 K": 5.2e-18, "450 K": 2.3e-17}, "its_activation_energy_near_300_K_eV": 0.04}}, "hole_capture": {"reaction": "Ga_In–Mg_In(0) + h⁺ → Ga_In–Mg_In(+1)", "centre": "neutral", "energy_released_eV": {"HSE06": 0.39, "DD-r²SCAN": 0.95, "HISS": 0.93, "r²SCAN": -0.19}, "barrier_rests_on_an_extended_curve_in": "HSE06, DD-r²SCAN, HISS and r²SCAN", "barrier_on_the_curves_eV": {"DD-r²SCAN": 0.04, "HISS": 0.05}, "Marcus's_barrier_eV": {"HSE06": 0.15, "DD-r²SCAN": 0.04, "HISS": 0.03, "r²SCAN": 0.31}, "absorbed_light_that_frees_the_carrier_eV": {"HSE06": 1.78, "DD-r²SCAN": 2.36, "HISS": 2.4, "r²SCAN": 0.82}, "direct_multiphonon_cross_section_at_300_K_cm²": {"HSE06": 9.3e-18, "DD-r²SCAN": 7.7e-16, "HISS": 5.6e-16, "r²SCAN": 1.8e-20}, "its_range_among_the_hybrids_in_decades": 1.9, "in_HSE06": {"coupling_eV_per_u½Å": 0.0067, "coupling_taken_at": "Ga_In–Mg_In(+1)", "Sommerfeld_factor_at_300_K": 1.0, "coefficient_at_300_K_cm³_per_s": 4.9e-11, "cross_section_cm²": {"150 K": 4.8e-19, "450 K": 3.3e-17}, "its_activation_energy_near_300_K_eV": 0.09}}, "agreement_between_methods": {"the_level_lies": {"in the gap's lower half": "HSE06, DD-r²SCAN and HISS", "outside the gap": "r²SCAN"}, "the_lower_barrier_on_the_curves_is": {"neither, within 0.05 eV or both too high": "HSE06 and r²SCAN", "the hole's": "DD-r²SCAN and HISS"}, "the_electron's_capture_is": {"inverted": "HSE06, DD-r²SCAN, HISS and r²SCAN"}, "the_hole's_capture_is": {"not inverted": "HSE06, DD-r²SCAN, HISS and r²SCAN"}, "range_of_λ_among_the_hybrids_as_percent_of_its_mean": 9}, "atoms_in_HSE06": {"orbital_that_takes_the_carrier": "By Löwdin's projections at x = 0.5 and one k-point, which can make like atoms differ, it has 54% on O10 (mostly p) and 18% on O12 (mostly p), and 8% on the half of the atoms that is furthest from the defect.", "bonds_and_near_distances_that_change_most_Å_from_+1_to_0": ["O10–Ga1 2.740 → 2.097", "O10–O12 2.49 → 2.99", "O4–In2 2.420 → 2.251", "O3–Mg1 2.393 → 2.242", "O1–Ga1 1.872 → 1.982", "In3–O12 2.334 → 2.235", "In1–O3 2.315 → 2.229"], "columns": "atom | place at x = 0, in Å from the defect's middle | move to x = 1, in Å | moments at x = 0 and 1, in μB | Bader charges likewise", "nearest_atoms": ["Mg1 | -1.25 -0.03 1.30 | 0.04 0.05 -0.03 | 0.01 0.01 | 1.76 1.76", "Ga1 | 1.25 0.03 -1.30 | -0.13 0.12 -0.10 | 0.01 0.00 | 1.94 1.97", "O1 | 2.42 -0.97 -0.24 | -0.07 0.05 -0.04 | 0.01 0.02 | -1.33 -1.31", "O2 | 2.42 0.98 -2.42 | 0.11 -0.03 0.02 | 0.02 0.00 | -1.32 -1.33", "O3 | 0.36 1.13 -0.04 | -0.03 0.01 0.13 | 0.06 0.03 | -1.34 -1.36", "O4 | 0.32 -1.09 -2.58 | 0.03 -0.16 -0.04 | 0.05 0.02 | -1.30 -1.31", "O5 | -2.60 -1.35 2.20 | 0.01 0.01 -0.01 | 0.01 0.01 | -1.37 -1.36", "O6 | -2.12 1.39 2.56 | 0.00 0.00 -0.01 | 0.00 0.00 | -1.38 -1.38", "O7 | -2.50 0.92 -0.14 | 0.00 0.02 -0.03 | 0.00 0.00 | -1.36 -1.36", "O8 | -0.43 -1.58 0.06 | -0.03 -0.01 0.00 | 0.81 0.81 | -0.84 -0.84", "O9 | 0.17 -0.96 2.63 | 0.00 0.01 0.01 | 0.00 0.00 | -1.36 -1.36", "O10 | -0.40 1.71 -2.69 | 0.27 -0.32 0.18 | 0.70 0.00 | -0.88 -1.32", "In1 | 1.37 2.82 1.18 | -0.02 -0.02 0.00 | 0.00 0.00 | 1.96 1.96", "In2 | 1.38 -2.87 -3.83 | -0.01 0.01 0.01 | 0.00 0.00 | 1.96 1.96", "O11 | 0.18 0.95 -5.26 | -0.01 0.00 -0.01 | 0.00 0.00 | -1.31 -1.31", "O12 | -2.08 3.55 -2.54 | -0.05 0.07 0.03 | 0.19 0.00 | -1.22 -1.32", "In3 | -3.37 5.06 -1.30 | 0.00 -0.01 -0.01 | 0.01 0.00 | 1.97 1.97"]}, "curves_in_HSE06": {"columns": "x | Q in u½Å | the cell's energy in eV above its own minimum, of Ga_In–Mg_In(+1) | of Ga_In–Mg_In(0). Brackets mark a point that the curve leaves out, as one charge's electrons are changing their state there or before it, and a dash one that wasn't obtained.", "points": ["-1.34 | -4.84 | 2.628 | –", "-1.01 | -3.67 | 1.422 | –", "-0.69 | -2.49 | 0.619 | –", "-0.37 | -1.33 | 0.169 | (1.619)", "0.00 | 0.00 | 0.000 | 1.172", "0.25 | 0.90 | 0.067 | 0.684", "0.50 | 1.81 | 0.242 | 0.323", "0.75 | 2.71 | (0.427) | 0.089", "1.00 | 3.61 | (0.407) | 0.000", "1.32 | 4.78 | (0.610) | 0.218", "1.51 | 5.47 | (1.043) | 0.664", "1.69 | 6.13 | (1.844) | 1.479", "1.85 | 6.69 | (3.045) | 2.692"]}, "host_crystal": {"primitive_cell_Å": ["5.0785 5.0785 5.0785", "5.0785 -5.0785 -5.0785", "-5.0785 5.0785 -5.0785"], "supercell_matrix": [[-1, 1, 0], [-1, -1, -2], [-1, -2, -1]], "nearest_image_Å": 14.4, "means_over_directions_in_r²SCAN": {"optical_permittivity": 4.31, "static_permittivity": 10.5, "mean_longitudinal_optical_phonon_meV": 70}, "masses_of_one_band_and_valley_in_HSE06": {"electron": {"density_of_states": 0.22, "harmonic_mean": 0.22}, "hole": {"density_of_states": 5.0, "harmonic_mean": 4.4}}}, "notes_on_the_results": {"notes_with_values_in_HSE06_unless_they_name_another_method": ["The search for starts, in HSE06 or r²SCAN, met a state well under its own lowest Ga_In–Mg_In(+1), at this charge or another, in which the host had rearranged further or another defect had formed. That state wasn't taken as a start.", "The search for starts, in HSE06 or r²SCAN, met a state well under its own lowest Ga_In–Mg_In(0), at this charge or another, in which the host had rearranged further or another defect had formed. That state wasn't taken as a start.", "In DD-r²SCAN and HISS the carrier changes its orbital on the defect between the minima. The curves keep to one orbital, so barriers beyond that change are less sure.", "In r²SCAN the level lies outside the gap, so one of the two charges would give up its carrier to a band.", "With no defect, this host traps two holes in HSE06 as an O–O bond, and this level is little deeper than that, if at all. "]}, "run_times": ["HSE06 relaxation and search for lower electronic states in our DFT code, 3 runs (160 atoms): 36 to 43 s each on one H100.", "HSE06 in our DFT code: both charges' relaxations, the points of both curves, and the searches for lower electronic states (160 atoms): 348 s on one H100.", "HSE06 relaxation of the perfect supercell, and band edges in the primitive cell, in our DFT code (160 atoms): 18 s on one H200.", "HSE06 electron–phonon couplings with the band edges in our DFT code (160 atoms): 174 s on one H100.", "DD-r²SCAN in our DFT code: both charges' relaxations, the points of both curves, and the searches for lower electronic states (160 atoms): 389 s on one H100.", "DD-r²SCAN relaxation of the perfect supercell, and band edges in the primitive cell, in our DFT code (160 atoms): 17 s on one H100.", "HISS in our DFT code: both charges' relaxations, the points of both curves, and the searches for lower electronic states (160 atoms): 488 s on one H100.", "HISS relaxation of the perfect supercell, and band edges in the primitive cell, in our DFT code (160 atoms): 38 s on one H200.", "r²SCAN in our DFT code: both charges' relaxations, the points of both curves, and the searches for lower electronic states (160 atoms): 1,366 s on 32 vCPUs (Intel Xeon 6975P-C).", "r²SCAN relaxation of the perfect supercell, and band edges in the primitive cell, in our DFT code (160 atoms): 28 s on 32 vCPUs (AMD EPYC)."]}